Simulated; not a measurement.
{"formula": "La2IrPt3Sb4", "space_group": "P-4m2", "property": "Mössbauer parameters", "of": {"nucleus": "121Sb"}, "method": {"name": "r²SCAN", "program": "dft", "known_error": "In our tests its isomer shifts missed 16 measured ones by 0.5 mm/s on average, and its quadrupole couplings missed 83 measured ones of various elements, three of them Sb's, by 10% in the median."}, "notes": ["The parameters are for atoms at rest. Velocities are for the γ ray of 37.13 keV. The coupling is eQVzz, for the ground level's tabulated quadrupole moment Q of −543 mb (Stone, IAEA, INDC(NDS)-0833, 2021). A site's number counts its element's sites in the structure's order.", "The isomer shift is against InSb, from the density at the nucleus by a straight line that is fitted to the measured shifts of 16 sites. In our tests that line put InSb itself at +0.47 mm/s, and not at zero. How well it ranks similar crystals hasn't been tested.", "Spin–orbit coupling is left out, which can move the gradients at and beside Ir, Pt and Sb. In our tests it moved some heavy elements' by next to nothing, and Bi's in Bi₂Se₃ by over half.", "Where the asymmetry is near 1, the signs and Vzz's axis say little."], "values": {"sites": {"Sb1": {"isomer_shift_mm_per_s": -0.18, "quadrupole_coupling_mm_per_s": 5.3, "Vzz_1e21_V_per_m2": -12.1, "asymmetry": 0, "Vzz_axis": "along c"}, "Sb2": {"isomer_shift_mm_per_s": -0.31, "quadrupole_coupling_mm_per_s": 5.82, "Vzz_1e21_V_per_m2": -13.3, "asymmetry": 0, "Vzz_axis": "along c"}, "Sb3": {"isomer_shift_mm_per_s": 2.31, "quadrupole_coupling_mm_per_s": 1.85, "Vzz_1e21_V_per_m2": -4.21, "asymmetry": 0.88, "Vzz_axis": "at right angles to c"}}, "mean_isomer_shift_mm_per_s": 1.03}, "structure": {"cell": {"a": 4.673, "c": 10.44}, "sites": [["La", "2g", 0, 0.5, 0.2362], ["Ir", "1a", 0, 0, 0], ["Pt", "1b", 0.5, 0.5, 0], ["Pt", "2g", 0, 0.5, 0.6247], ["Sb", "1c", 0.5, 0.5, 0.5], ["Sb", "1d", 0, 0, 0.5], ["Sb", "2g", 0, 0.5, 0.8745]], "relaxed_in": "r²SCAN", "starting_structure": "a calculated one from the Alexandria database"}, "ground_state": {"method": "r²SCAN", "program": "dft", "energy_above_hull_meV_per_atom": 85, "magnetic_order": "none"}, "notes_on_the_results": {"notes": ["By Löwdin's projections, Sb1's valence shell holds 1.66 s and 3.39 p electrons, of which the p orbital along the axis of Vzz holds 1.24 electrons, and the two across it 1.08 each on average; Sb2's valence shell holds 1.67 s and 3.38 p electrons, of which the p orbital along the axis of Vzz holds 1.24 electrons, and the two across it 1.07 each on average; Sb3's valence shell holds 1.53 s and 3.47 p electrons, of which the p orbital along the axis of Vzz holds 1.17 electrons, and the two across it 1.15 each on average. These counts move charge from anions to cations, so they compare only between sites with like neighbours, and to about 0.03 electron. In our tests an imbalance of under 0.2 electron followed the gradient poorly. In a few test crystals an s electron was worth about −19 mm/s of shift, and a p electron +1."]}, "run_times": {"this_property": ["r²SCAN single point with electric field gradients (10 atoms, 1,690 k-points): 30 s on 16 vCPUs (AMD EPYC).", "r²SCAN single point with electric field gradients (10 atoms, 784 k-points): 65 s on 4 vCPUs (AMD EPYC).", "r²SCAN single point (10 atoms, 384 k-points): 48 s on 4 vCPUs (AMD EPYC).", "Together these used 16 vCPU-minutes."]}}